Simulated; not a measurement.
{"fragment": "Ru(hfac)2(CO)2", "formula": "RuC12H2O6F12", "covered_by": "O*, 8 in the cell, or 5.0 a nm²", "abbreviations": {"hfac": "hexafluoroacetylacetonate, C5HO2F6"}, "face": "Ru(0001)", "about": "Part of a network of reactions for the thermal atomic layer deposition of Ru on itself. The slab was cut from the crystal at rev-vdW-DF2's lattice (a = 2.711, c = 4.276 Å), and is 6.4 Å thick, with its lowest 50% of atoms held. In rev-vdW-DF2's tests of this slab with Cl, CO and an adatom, a finer k-mesh than the energies' moved an energy of adsorption by up to 0.01 eV (0.5%), a wider cell (where the site was the same) by 0.01 eV (0.6%), and more held layers by 0.07 eV (3.3%), where the percentages are of those energies' mean size.", "method": "Plane-wave PAW DFT in our DFT code. rev-vdW-DF2 made the structures and vibrations, from starts that learned potentials proposed, and r²SCAN+rVV10, optB88-vdW and RPBE are single points on those structures. optB88-vdW is close kin to rev-vdW-DF2, so their agreement shows little. RPBE has no dispersion, so it binds large fragments too weakly, to the slab and to each other. A star marks what is adsorbed. Energies are electronic, with no zero-point energy unless they say so. PET-MAD ran with D3 dispersion. The slab is Ru100, with its lowest 50 atoms held, in a cell of 1.59 nm² by 30 Å, with a dipole correction. Its k-mesh is 2×2 shifted for structures and 3×3 shifted for energies, which are extrapolated from a Gaussian smearing of 0.2 eV. Each energy had a search for lower electronic states. rev-vdW-DF2's also tested for a magnet, and the other methods have spin only where it found one. In a bond or a structure the slab's atoms are marked (s) and the layer's (l), and z is from the slab's highest atom under the layer alone. Atoms count as bonded within 1.22 times the sum of their covalent radii plus 0.1 Å, and hollows of different stacking aren't told apart. Wavenumbers are with the slab held still, so by the reduced mass the stretch of a bond to one of its atoms is too low, by up to about half where that atom is much the lighter. The layer is held still too, so the stretch of a heavy atom's bond to one of its light atoms can be several times too low. The layer's copies are spectators, and whatever the equation names is added to them. Every structure has that same count, which stay whole on the slab but are arranged anew, and its energy is taken against the layer alone, as its own search arranged it, which needn't be the lowest way. What is added can squeeze the spectators into the rest of a small cell, which can cost more than on a wide face at this coverage. Only a metal atom that is added, bare or in a complex, may bond to spectators, and not if one of its ligands is their like. Any other bond to one counts as another species, and so as another step. Whether such a layer would form, or last at a process's temperature, isn't tested here.", "the_layer_alone_in_rev-vdW-DF2": {"copies_by_their_bonds": {"O to 3 Ru": 8}}, "known_errors": ["Against 9 binding energies of H, O and small molecules on Ru, Rh and Ir, derived from measurements, the mean absolute error was 0.33 eV (29% of the mean size) in rev-vdW-DF2, 0.49 (43%) in r²SCAN+rVV10, 0.33 (29%) in optB88-vdW and 0.29 (25%) in RPBE. In rev-vdW-DF2, all of them were too strong. RPBE's error is mostly that of NH₃ and two alkanes, which it binds too weakly or not at all. In rev-vdW-DF2, 7 differences between them of over 0.2 eV (0.61 on average) were 25% off, and 100% had the right sign. So rev-vdW-DF2 missed our pass mark (0.2 eV and 25%, with differences under 50% off and 85% right in sign). Trends between faces are barely tested. No measured case had a halogen, a precursor or a large ligand, or was on Mo or a compound.", "In all 26 whole reactions that were checked against tabulated enthalpies (of metal halides, carbonyls and RuO₄), all four methods put the way from the gaseous precursor to the film too far uphill, by a mean 1.6 to 1.9 eV a molecule (47% to 57% of the mean size). Their spread doesn't show this error, and how it's shared among the steps is unknown.", "That check is of clean faces. Among spectators only two values were checked, water's binding among O on Ru and CO's barrier to burning among O on Rh (with 0.44 of a layer, against the measured 0.5), and the mean absolute error was 0.18 eV (20% of the mean size) in rev-vdW-DF2, 0.33 (37%) in r²SCAN+rVV10, 0.18 (21%) in optB88-vdW and 0.27 (30%) in RPBE. These are too few for a pass.", "A lower arrangement may exist. A fragment that is no step's reactant has seldom had such a start.", "Of 161 random states and tops on covered faces, a search twice as long from another seed found one lower by over 0.1 eV for 29 (18%), by 1.12 eV at most, and only a higher one for 25. It found one for 1 of the 2 that had none.", "In 14 random cases with no spin in the narrower cells, VASP's r²SCAN+rVV10 gave the saddles' heights over their two ends within 0.008 eV of this program's on average (1.0% of their mean size), and 0.04 eV at worst."], "search": "The learned potential PET-MAD relaxed 56 starts, and then 96 changes to the lowest. The starts brought the free molecule down onto the layer or into a hole in it, or took its poses from the clean face, so a lower form may lie behind a barrier. One more had DFT's state on the clean face, held while the spectators settled. Another learned potential relaxed the lowest again. DFT relaxed 6 of the proposed structures.", "reaction": "Ru(hfac)2(CO)2(g) → Ru(hfac)2(CO)2*", "its_energy_eV": {"covered": {"rev-vdW-DF2": -2.26, "r²SCAN+rVV10": -3.16, "optB88-vdW": -2.35, "RPBE": 1.62, "range": "4.78 eV, 204% of their mean size (0.90 eV without RPBE)", "signs": "differ, but only by RPBE's"}, "clean": {"rev-vdW-DF2": -3.35, "r²SCAN+rVV10": -4.46, "optB88-vdW": -3.48, "RPBE": 1.03}}, "rise_from_the_clean_face_eV": {"rev-vdW-DF2": 1.09, "r²SCAN+rVV10": 1.29, "optB88-vdW": 1.13, "RPBE": 0.59, "range": "0.70 eV, 68% of their mean size (0.20 eV without RPBE)", "signs": "agree"}, "entrance": "PET-MAD pressed the molecule through the layer onto the slab and lifted it off in several ways, and DFT relaxed only the highest point of the lowest one or two, with the height of its centre held and springs that keep its bonds from stretching far, which can raise it. A point whose layer then moved by over 0.8 Å is passed over, so the easiest way in may be lower. It lay 3.4 Å from the slab, and at -0.56 eV against the free molecule in rev-vdW-DF2. So no clear barrier over the gas was seen, but the potential may hide one further in.", "in_rev-vdW-DF2": {"bonded": "Ru to 1 Ru; C to 2 Ru; O to 1 Ru (×3); C to 1 Ru (×3); F to 1 Ru", "bonded_on_the_clean_face": "O to 1 Ru (×3); C to 1 Ru (×5)", "bonds_to_the_slab_Å": {"Ru1–Ru(s)": [2.93], "C2–Ru(s)": [1.93, 2.53], "O3–Ru(s)": [2.3], "O20–Ru(s)": [2.07], "C21–Ru(s)": [2.27], "C22–Ru(s)": [2.26], "C24–Ru(s)": [2.24], "O25–Ru(s)": [2.12], "F28–Ru(s)": [2.37]}, "own_bonds_Å": {"Ru1–C2": 2.12, "C2–O3": 1.22, "Ru1–C4": 1.85, "C4–O5": 1.15, "Ru1–O6": 2.05, "O6–C7": 1.27, "C7–C8": 1.4, "C8–C10": 1.39, "Ru1–O11": 2.06, "C10–O11": 1.27, "C10–C12": 1.54, "C12–F13": 1.35, "C12–F14": 1.34, "C12–F15": 1.35, "C7–C16": 1.54, "C16–F17": 1.34, "C16–F18": 1.35, "C16–F19": 1.35, "Ru1–O20": 2.12, "O20–C21": 1.4, "C21–C22": 1.47, "C22–C24": 1.44, "Ru1–O25": 2.16, "C24–O25": 1.39, "C24–C26": 1.53, "C26–F27": 1.34, "C26–F28": 1.4, "C26–F29": 1.34, "C21–C30": 1.54, "C30–F31": 1.35, "C30–F32": 1.36, "C30–F33": 1.36}, "bader_charge_e": -1.3, "bader_charges_e": {"Ru1": 1.24, "C2": 0.59, "O3": -1.08, "C4": 1.01, "O5": -1.07, "O6": -1.04, "C7": 0.8, "C8": -0.01, "C10": 0.8, "O11": -1.04, "C12": 1.78, "F13": -0.61, "F14": -0.62, "F15": -0.62, "C16": 1.79, "F17": -0.61, "F18": -0.62, "F19": -0.61, "O20": -1.0, "C21": 0.41, "C22": -0.1, "C24": 0.45, "O25": -1.03, "C26": 1.71, "F27": -0.62, "F28": -0.62, "F29": -0.63, "C30": 1.74, "F31": -0.62, "F32": -0.64, "F33": -0.64}, "work_function_eV": {"the_layer_alone": 5.69, "with_it": 5.59}, "wavenumbers_cm-1": "21 23 27 30 38 46 49 61 67 71 75 78 87 104 106 112 117 126 135 146 164 172 187 205 223 229 234 250 254 255 277 281 301 323 332 344 348 368 383 389 401 428 454 462 467 492 497 502 507 511 513 522 536 541 555 572 581 584 610 615 640 669 679 700 722 728 746 757 790 800 817 879 929 934 955 1006 1064 1076 1083 1093 1105 1124 1127 1139 1148 1153 1175 1203 1209 1237 1281 1399 1445 1525 1527 1573 2021 3069 3155", "to_the_nearest_spectators_Å": ["O20–O(l) 2.89", "F29–O(l) 3.01", "F19–O(l) 3.05"], "structure_Å": "Ru1 0.00 0.00 2.72; C2 -1.71 0.73 1.71; O3 -2.84 0.99 2.11; C4 -1.43 -0.74 3.64; O5 -2.26 -1.27 4.25; O6 -0.13 1.91 3.45; C7 0.31 2.28 4.57; C8 0.94 1.51 5.56; H9 1.20 1.99 6.50; C10 1.29 0.18 5.38; O11 1.13 -0.56 4.35; C12 1.97 -0.58 6.54; F13 1.03 -1.35 7.16; F14 2.94 -1.39 6.10; F15 2.49 0.25 7.46; C16 0.11 3.80 4.81; F17 -1.14 4.17 4.49; F18 0.34 4.14 6.10; F19 0.98 4.49 4.04; O20 0.42 -1.87 1.83; C21 1.56 -2.67 1.99; C22 2.81 -1.92 2.10; H23 3.65 -2.46 2.56; C24 2.97 -0.49 2.05; O25 1.97 0.47 1.97; C26 4.13 0.07 2.87; F27 3.73 0.55 4.06; F28 4.71 1.17 2.23; F29 5.12 -0.81 3.08; C30 1.34 -3.75 3.06; F31 1.20 -3.24 4.30; F32 0.23 -4.48 2.82; F33 2.40 -4.60 3.10; Ru(s) -0.75 0.90 0.04; Ru(s) -3.46 1.00 -0.10; Ru(s) 0.56 -1.39 -0.18; Ru(s) 1.92 -3.67 -0.01; Ru(s) 3.30 -1.30 -0.01; Ru(s) 1.93 0.96 -0.09; Ru(s) 4.65 1.01 -0.13; O(l) -2.16 -2.95 1.09; O(l) 7.42 -0.52 1.17; O(l) 1.94 4.18 1.16"}, "run_times": ["a search for a fragment's layers with the learned potential PET-MAD (137 atoms): 3,325 s on 16 vCPUs (AMD EPYC).", "anneals by molecular dynamics, and relaxations with a learned potential, and not DFT (108 atoms): 91 s on one shared H100.", "relaxations with a learned potential, and not DFT, 2 runs (108 to 141 atoms): 1 s each on one shared H100.", "rev-vdW-DF2 relaxation of a slab in our DFT code, 10 runs (108 to 141 atoms): 76 to 1,785 s each on 16 vCPUs (AMD EPYC, Intel Xeon).", "rev-vdW-DF2 single point on a slab in our DFT code, with a search for lower electronic states, 3 runs (108 atoms): 52 to 947 s each on 16 vCPUs (AMD EPYC).", "a search for a fragment's poses with the learned potential PET-MAD (133 atoms): 2,227 s on 16 vCPUs (AMD EPYC).", "a search for a fragment's poses among spectators with the learned potential PET-MAD (141 atoms): 2,974 s on 16 vCPUs (Intel Xeon).", "a search for spectators' places around a held fragment with the learned potential PET-MAD (141 atoms): 134 s on 16 vCPUs (Intel Xeon).", "r²SCAN+rVV10 single point on a slab in our DFT code, with a search for lower electronic states, 3 runs (108 to 141 atoms): 353 to 1,213 s each on 16 vCPUs (AMD EPYC, Intel Xeon).", "optB88-vdW single point on a slab in our DFT code, with a search for lower electronic states, 3 runs (108 to 141 atoms): 98 to 476 s each on 16 vCPUs (AMD EPYC, Intel Xeon).", "RPBE single point on a slab in our DFT code, with a search for lower electronic states, 3 runs (108 to 141 atoms): 116 to 380 s each on 16 vCPUs (AMD EPYC, Intel Xeon).", "a run of our DFT code that needed more memory, 2 runs (141 atoms): 300 to 686 s each on 16 vCPUs (AMD EPYC, Intel Xeon).", "rev-vdW-DF2 single point on a slab in our DFT code, with a search for lower electronic states, 2 runs (141 atoms): 616 to 1,092 s each on 32 vCPUs (AMD EPYC).", "rev-vdW-DF2 force constants of an adsorbate by finite differences in our DFT code, 6 runs (141 atoms): 1,452 to 4,833 s each on 16 vCPUs (AMD EPYC, Intel Xeon).", "rev-vdW-DF2 relaxation with a molecule's height held in our DFT code, with the learned potential PET-MAD choosing the steps, 2 runs (141 atoms): 748 to 1,925 s each on 16 vCPUs (AMD EPYC, Intel Xeon)."]}